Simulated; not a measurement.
{"series": "Wet etching by H₂O₂, as an oxidant, with 3 further water molecules: Ge–GeH₃, with H or GeH₃ on the centre", "what_changes": "the number of GeH₃ groups on the centre", "about": "These values are gathered from the members' own records, and the series may have further members that aren't given here. A pair of members is compared in the methods that have both. The methods disagree on it if two put it in opposite orders, each by more than any stated margin, and it's otherwise too close to tell if one is within that margin. Signs are counted likewise. A percentage is null where the mean size is within the margin. Agreement between methods doesn't show that they're right.", "quantities": [{"quantity": "the free-energy barrier at 25 °C, in kJ/mol, as the largest rise from the separate reactants, their complex or an intermediate", "methods_and_checks": ["Each cluster is a free molecule, whose name gives the bond that breaks after a dash, or as atoms 1 and 2 of its SMILES, and one step's rate isn't a film's etch rate. The functionals' values are def2-TZVPD single points by PySCF 2.15.1, in SMD water unless another continuum is named, on B3LYP-D4's structures, which a learned potential proposed, and with B3LYP-D4's vibrations. Any CCSD(T) is Psi4 1.11's DLPNO, with MP2's correction to the basis limit and ωB97M-V's solvation. The separate reactants are the cluster alone, and the etchant with its waters, each at 1 mol/L but for water, which is pure. Every method's barrier is along the path whose top is the lowest found by ωB97M-V, though it may start from a minimum beside that path, and every method's highest free energy is on that same path, which needn't be the lowest by the other methods. These calculations missed their check against measurements. ωB97M-V's barriers are 13 kJ/mol (17%) off on average for molecules in water, and order 49 of 53 clearly different pairs rightly, but its differences are about as far off as the measured ones are large. Against films' etch rates it's 27 kJ/mol (30%) off for Si, Ge and their compounds, and 44 (54%) too low for metals' oxides. It orders only 24 of 35 clear pairs of films rightly, and wrongly makes nitride faster than silica in dilute HF, and Ge slower than Si in H₂O₂.", "In our oxidations by peroxides, ωB97M-V is on average 14 kJ/mol (about 12% of the barrier) above CCSD(T) at 100 highest saddles whose O–O is over 1.7 Å, by up to 49, but on average level with it at 292 shorter ones. So a barrier with a long O–O is probably too high, and its choice between two mechanisms with unlike O–O lengths is unreliable.", "The products' complex is the lowest oxidised form that was found, which may lie further steps beyond the last saddle."], "members": [{"member": "GeH₃–GeH₃", "note": "Oxidation in one step. Its record lists a doubt.", "ωB97M-V": 171.6, "PBE0-D3(BJ)": 162.3, "LC-ωPBE-D3(BJ)": 195.5, "ωB97M-V in C-PCM": 174.0}, {"member": "GeH₂(GeH₃)–GeH₃", "note": "Oxidation in one step. Its record lists a doubt.", "ωB97M-V": 177.0, "LC-ωPBE-D3(BJ)": 201.9, "ωB97M-V in C-PCM": 180.3}, {"member": "GeH(GeH₃)₂–GeH₃", "note": "Oxidation in one step. Its record lists a doubt.", "ωB97M-V": 175.2, "LC-ωPBE-D3(BJ)": 200.0, "ωB97M-V in C-PCM": 177.6}, {"member": "Ge(GeH₃)₃–GeH₃", "note": "Oxidation in one step. Its record lists a doubt.", "ωB97M-V": 174.1, "PBE0-D3(BJ)": 164.4, "LC-ωPBE-D3(BJ)": 196.4, "ωB97M-V in C-PCM": 179.6}]}, {"quantity": "the path's highest free energy above the separate reactants at 25 °C, in kJ/mol", "methods_and_checks": ["Each cluster is a free molecule, whose name gives the bond that breaks after a dash, or as atoms 1 and 2 of its SMILES, and one step's rate isn't a film's etch rate. The functionals' values are def2-TZVPD single points by PySCF 2.15.1, in SMD water unless another continuum is named, on B3LYP-D4's structures, which a learned potential proposed, and with B3LYP-D4's vibrations. Any CCSD(T) is Psi4 1.11's DLPNO, with MP2's correction to the basis limit and ωB97M-V's solvation. The separate reactants are the cluster alone, and the etchant with its waters, each at 1 mol/L but for water, which is pure. Every method's barrier is along the path whose top is the lowest found by ωB97M-V, though it may start from a minimum beside that path, and every method's highest free energy is on that same path, which needn't be the lowest by the other methods. These calculations missed their check against measurements. ωB97M-V's barriers are 13 kJ/mol (17%) off on average for molecules in water, and order 49 of 53 clearly different pairs rightly, but its differences are about as far off as the measured ones are large. Against films' etch rates it's 27 kJ/mol (30%) off for Si, Ge and their compounds, and 44 (54%) too low for metals' oxides. It orders only 24 of 35 clear pairs of films rightly, and wrongly makes nitride faster than silica in dilute HF, and Ge slower than Si in H₂O₂.", "In our oxidations by peroxides, ωB97M-V is on average 14 kJ/mol (about 12% of the barrier) above CCSD(T) at 100 highest saddles whose O–O is over 1.7 Å, by up to 49, but on average level with it at 292 shorter ones. So a barrier with a long O–O is probably too high, and its choice between two mechanisms with unlike O–O lengths is unreliable.", "The products' complex is the lowest oxidised form that was found, which may lie further steps beyond the last saddle."], "members": [{"member": "GeH₃–GeH₃", "ωB97M-V": 171.6, "PBE0-D3(BJ)": 162.3, "LC-ωPBE-D3(BJ)": 195.5, "ωB97M-V in C-PCM": 174.0}, {"member": "GeH₂(GeH₃)–GeH₃", "ωB97M-V": 177.0, "LC-ωPBE-D3(BJ)": 201.9, "ωB97M-V in C-PCM": 180.3}, {"member": "GeH(GeH₃)₂–GeH₃", "ωB97M-V": 175.2, "LC-ωPBE-D3(BJ)": 200.0, "ωB97M-V in C-PCM": 177.6}, {"member": "Ge(GeH₃)₃–GeH₃", "ωB97M-V": 174.1, "PBE0-D3(BJ)": 164.4, "LC-ωPBE-D3(BJ)": 196.4, "ωB97M-V in C-PCM": 179.6}]}, {"quantity": "the free energy of the whole reaction with the neutral reagent, between separate molecules with no explicit water at 25 °C, in kJ/mol", "methods_and_checks": ["Each cluster is a free molecule, whose name gives the bond that breaks after a dash, or as atoms 1 and 2 of its SMILES, and one step's rate isn't a film's etch rate. The functionals' values are def2-TZVPD single points by PySCF 2.15.1, in SMD water unless another continuum is named, on B3LYP-D4's structures, which a learned potential proposed, and with B3LYP-D4's vibrations. Any CCSD(T) is Psi4 1.11's DLPNO, with MP2's correction to the basis limit and ωB97M-V's solvation. The separate reactants are the cluster alone, and the etchant with its waters, each at 1 mol/L but for water, which is pure.", "Against eight measured equilibria, ωB97M-V's net reactions are 28 kJ/mol (109%) too favourable for the four in which HF replaces a borate's OH, and 6 (47%) off on average for the rest."], "members": [{"member": "GeH₃–GeH₃", "ωB97M-V": -346.6, "PBE0-D3(BJ)": -330.4, "r²SCAN-D4": -339.3, "LC-ωPBE-D3(BJ)": -344.6, "CCSD(T)": -353.3, "ωB97M-V in C-PCM": -341.0}, {"member": "GeH₂(GeH₃)–GeH₃", "ωB97M-V": -341.5, "PBE0-D3(BJ)": -325.2, "r²SCAN-D4": -334.5, "LC-ωPBE-D3(BJ)": -339.6, "CCSD(T)": -347.4, "ωB97M-V in C-PCM": -335.0}, {"member": "GeH(GeH₃)₂–GeH₃", "ωB97M-V": -335.4, "PBE0-D3(BJ)": -319.1, "r²SCAN-D4": -328.9, "LC-ωPBE-D3(BJ)": -333.2, "CCSD(T)": -340.9, "ωB97M-V in C-PCM": -328.4}, {"member": "Ge(GeH₃)₃–GeH₃", "ωB97M-V": -328.9, "PBE0-D3(BJ)": -312.3, "r²SCAN-D4": -323.1, "LC-ωPBE-D3(BJ)": -325.6, "ωB97M-V in C-PCM": -322.5}], "agreement": {"margin": 4.0, "all methods": {"on_each_member's_sign": {"agree": 4, "disagree": 0}, "on_each_pair's_order": {"agree": 6, "disagree": 0}}, "PBE0-D3(BJ) against ωB97M-V": {"on_each_member's_sign": {"agree": 4, "disagree": 0}, "on_each_pair's_order": {"agree": 6, "disagree": 0}, "mean_difference": 16.3, "mean_absolute_difference_as_percent_of_the_mean_size": 4.8, "mean_absolute_difference_in_changes_between_members_as_percent_of_their_mean_size": 2.0}, "r²SCAN-D4 against ωB97M-V": {"on_each_member's_sign": {"agree": 4, "disagree": 0}, "on_each_pair's_order": {"agree": 6, "disagree": 0}, "mean_difference": 6.65, "mean_absolute_difference_as_percent_of_the_mean_size": 2.0, "mean_absolute_difference_in_changes_between_members_as_percent_of_their_mean_size": 8.4}, "LC-ωPBE-D3(BJ) against ωB97M-V": {"on_each_member's_sign": {"agree": 4, "disagree": 0}, "on_each_pair's_order": {"agree": 6, "disagree": 0}, "mean_difference": 2.35, "mean_absolute_difference_as_percent_of_the_mean_size": 0.7, "mean_absolute_difference_in_changes_between_members_as_percent_of_their_mean_size": 7.4}, "ωB97M-V in C-PCM against ωB97M-V": {"on_each_member's_sign": {"agree": 4, "disagree": 0}, "on_each_pair's_order": {"agree": 6, "disagree": 0}, "mean_difference": 6.38, "mean_absolute_difference_as_percent_of_the_mean_size": 1.9, "mean_absolute_difference_in_changes_between_members_as_percent_of_their_mean_size": 7.3}, "CCSD(T) against ωB97M-V": {"on_each_member's_sign": {"agree": 3, "disagree": 0}, "on_each_pair's_order": {"agree": 3, "disagree": 0}, "mean_difference": -6.03, "mean_absolute_difference_as_percent_of_the_mean_size": 1.8, "mean_absolute_difference_in_changes_between_members_as_percent_of_their_mean_size": 10.7}}}]}